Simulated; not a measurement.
{"material": "amorphous SiO₂/largely crystalline HfO₂ with an oxide layer of 50% Ce and 50% Yb, at 3.6×10¹⁴ cations/cm²", "family": "thinner and thicker dipole layers between amorphous silica and largely crystalline hafnia", "design": {"dopant": "Ce", "codopant": "Yb", "share": 50, "cations": 4}, "added_cations_1e14_per_cm2": {"Ce": 1.81, "Yb": 1.81}, "method": "Learned potentials made this structure. NEP89 quenched the two films, and PET-MAD relaxed them, and then, with every mass set to 25 u, melted the middle of the stack at 5000 K, held it at 3200 K for 4.5 ps, cooled it to 1400 K in 9 ps and then to 100 K, and relaxed it. r²SCAN in VASP at 420 eV (PAW, Γ point, dipole correction) then relaxed it for up to 12 steps, towards 0.12 eV/Å. Atoms tagged 0 stayed where the potentials put them, and those tagged 2 moved as one body. A threshold shift is the vacuum step of a blank, which is the same stack with a layer of HfO₂, less this stack's. The learned potential is poor for open 4f shells, so it melted Lu in place of Yb, and only the DFT relaxation tells the two apart. There Yb is trivalent, with its 4f electrons held in the core, so their levels are left out of the gap. Our DFT code has no PAW file of Eu, Gd or Yb with 4f in the core, so VASP calculated these cells. The undoped ones are our DFT code's. The blank's layer has as many cations as this one. What HSE06 adds to the blank is taken from a blank with eight. No cell was tested for whether bonds still join the silica to the hafnia.", "check_against_measurements": "At this dose the method failed its check. With La, Al and Y, mean shifts from the blank were 0.165 V off, where predicting no shift gives 0.166, though the three came out in the measured order. From the stack with no layer, which wasn't the check's zero, they were 0.05 V off. The measured values were interpolated or scaled from other doses, and the other elements and quantities are unchecked at this one. No measured shift was compared for Ce. No measured shift was compared for Yb.", "limits": "There is no silicon channel, gate metal or fixed charge, and the layer was put at the interface by hand. The potentials have no explicit long-range electrostatics. PET-MAD's energies favour large dipoles more than r²SCAN's do, so it probably exaggerates differences between layers. The slab's free faces can set its gap. The melt's height is fixed by an assumed volume for each oxide, which the added thickness mostly repeats.", "note": "This is one small glass. Its step scatters from glass to glass by 0.6 to 1.2 V, depending on the layer, so only the mean of many is a prediction. A state's shares are of its weight inside VASP's PAW spheres, and another division would give other shares.", "zero_of_the_shifts": "The blank only adds HfO₂ to HfO₂, which should shift nothing, yet its vacuum step lies 0.21 ± 0.05 V from that of the stack with no layer, for an unknown cause. So the zero of these shifts is unsure by about that much, and those from the blank were mostly more negative than the measured ones.", "threshold_shift_of_all_cells_V": {"mean": -0.228, "standard_error": 0.074, "cells": 122, "mean_from_the_stack_with_no_layer": -0.015}, "r2SCAN": {"vacuum_step_hafnia_less_silica_eV": -0.858, "slab_gap_eV": 1.632, "highest_filled_state_shares": {"O": 0.93, "Si": 0.0, "Hf": 0.07, "Ce": 0.0, "Yb": 0.0}, "lowest_empty_state_shares": {"O": 0.01, "Si": 0.0, "Hf": 0.0, "Ce": 0.99, "Yb": 0.0}, "threshold_shift_V": -0.553, "largest_force_left_eV_per_angstrom": 0.157, "dopants": {"Ce": {"effective_coordination_number": 4.33, "oxygen_bond_angstrom": 2.209, "share_of_its_oxygens_on_Si": 0.36, "share_of_its_oxygens_on_Hf": 0.73}, "Yb": {"effective_coordination_number": 6.02, "oxygen_bond_angstrom": 2.244, "share_of_its_oxygens_on_Si": 0.36, "share_of_its_oxygens_on_Hf": 0.73}}, "Si_O_Si_bridges": 43, "oxygens_on_one_Si": 10, "O_O_bonds": 0}, "structure_from_the_learned_potentials": {"cell_angstrom": [10.5, 10.5, 28.0], "elements": "O Si O Si O O Si Si O Si O Si O O O O Si O O O O Si Si O O O Si O O O O O Si O O O O Si O O O O Si O O Si Si Si O O O Si O O Si O O O O O O Si Si O O O O O Si Si Si Si O Hf O O Hf O O O Hf Hf O O O Hf O Hf O Hf O O Hf O O O O Hf O O O O O Hf Hf O O Hf Hf O O Hf Hf O Hf O O Hf O O O O O O O O Hf O Hf O Hf O O O O O O Hf O O O Hf Hf Hf Ce O O O Yb O O O Yb Ce O", "tags": "00111000011111000101011110011001010101110110101111110011011000000000001111222222211212111121222212111111212122222222212111122221112212121111211111111111111", "positions_angstrom": [[10.264, 2.8, 5.45], [2.263, 7.018, 6.994], [5.686, 3.148, 13.528], [9.716, 1.4, 15.238], [4.371, 9.004, 9.945], [3.798, 2.827, 8.239], [10.419, 5.594, 7.49], [8.931, 3.667, 5.959], [3.517, 6.931, 5.991], [4.713, 7.316, 12.348], [6.694, 0.226, 10.464], [3.817, 2.645, 9.912], [6.87, 4.918, 12.21], [4.213, 1.073, 10.086], [2.628, 7.058, 8.575], [5.298, 7.05, 7.815], [6.586, 6.3, 8.408], [8.787, 0.535, 11.829], [7.691, 7.498, 8.472], [8.63, 6.577, 10.709], [1.378, 5.684, 6.811], [10.289, 0.914, 12.252], [5.203, 9.261, 14.399], [8.912, 2.057, 9.654], [0.718, 0.047, 11.237], [4.754, 1.205, 6.298], [3.985, 2.627, 6.635], [6.704, 8.772, 14.719], [5.027, 0.368, 14.433], [5.816, 10.239, 8.269], [1.142, 0.468, 6.08], [4.518, 8.804, 12.982], [9.658, 3.0, 8.52], [4.294, 8.517, 15.597], [2.437, 2.69, 6.087], [1.313, 4.486, 12.856], [10.167, 6.987, 8.266], [7.115, 6.169, 11.182], [4.918, 3.48, 10.823], [8.12, 1.193, 15.193], [7.506, 3.908, 5.173], [1.789, 8.438, 10.492], [5.254, 10.372, 9.772], [3.308, 9.922, 7.39], [0.151, 2.451, 11.92], [5.055, 7.336, 6.228], [0.675, 9.494, 10.012], [9.06, 7.48, 9.371], [6.344, 5.681, 9.851], [7.236, 2.544, 11.47], [9.664, 8.857, 9.94], [6.051, 3.448, 11.995], [1.452, 8.335, 6.486], [1.031, 9.946, 8.487], [3.181, 7.854, 9.929], [2.412, 3.035, 10.642], [5.306, 8.948, 6.004], [3.763, 6.884, 11.097], [6.292, 7.363, 11.872], [5.923, 6.235, 5.362], [10.247, 4.506, 8.672], [1.723, 9.815, 7.065], [6.281, 4.722, 5.934], [6.855, 5.044, 7.423], [4.933, 3.802, 6.006], [8.547, 2.899, 7.342], [9.44, 5.187, 6.269], [0.447, 2.175, 7.935], [0.943, 2.064, 6.366], [4.836, 10.209, 6.963], [1.654, 3.095, 12.131], [7.9, 1.306, 10.735], [0.906, 5.112, 19.143], [0.868, 9.255, 16.781], [0.739, 6.324, 22.764], [0.734, 8.766, 22.826], [9.489, 2.378, 22.403], [2.485, 6.373, 20.805], [4.235, 6.323, 22.762], [2.486, 1.126, 20.821], [2.485, 7.619, 22.394], [3.959, 3.738, 17.183], [2.316, 5.048, 17.044], [9.486, 9.098, 21.012], [1.671, 9.667, 15.044], [5.988, 2.378, 22.403], [4.359, 10.442, 19.208], [5.918, 1.374, 18.723], [2.465, 2.069, 13.13], [2.51, 6.327, 18.667], [5.983, 6.377, 20.805], [9.73, 5.058, 16.708], [0.738, 4.96, 21.287], [2.486, 3.844, 21.006], [7.737, 8.766, 22.827], [0.737, 3.522, 22.822], [7.746, 0.407, 19.107], [9.486, 7.622, 22.396], [4.286, 2.506, 15.657], [6.476, 8.278, 17.709], [9.569, 8.42, 16.557], [5.765, 0.399, 16.989], [4.1, 2.438, 18.816], [7.922, 4.296, 17.273], [4.236, 10.212, 21.303], [0.73, 10.217, 18.967], [9.489, 6.374, 20.808], [0.579, 3.79, 17.605], [7.738, 10.214, 21.306], [5.988, 3.848, 21.008], [7.738, 1.08, 22.78], [2.487, 2.376, 22.404], [0.736, 10.212, 21.304], [9.49, 3.844, 21.004], [7.74, 4.96, 21.285], [0.74, 1.079, 22.78], [4.234, 8.764, 22.824], [9.631, 1.048, 18.694], [4.238, 1.078, 22.779], [10.39, 0.716, 13.876], [4.286, 5.164, 18.942], [9.13, 2.835, 17.952], [0.763, 2.312, 19.06], [5.988, 9.102, 21.016], [7.74, 3.523, 22.818], [5.987, 1.13, 20.821], [5.986, 7.62, 22.394], [4.194, 7.651, 18.716], [7.823, 7.751, 16.01], [4.617, 5.259, 16.001], [4.236, 4.96, 21.287], [2.485, 9.098, 21.013], [7.437, 5.124, 19.114], [9.487, 1.125, 20.822], [2.017, 7.665, 17.26], [7.735, 6.325, 22.758], [2.795, 10.407, 17.182], [2.465, 1.228, 18.696], [6.235, 2.941, 17.444], [7.398, 3.711, 15.383], [4.236, 3.521, 22.82], [6.239, 1.926, 15.358], [4.598, 9.248, 17.523], [5.962, 6.51, 18.648], [2.688, 1.06, 14.956], [10.251, 0.629, 16.632], [10.42, 2.882, 15.349], [6.903, 6.047, 16.79], [6.232, 5.25, 14.52], [4.473, 6.295, 13.575], [1.037, 6.399, 14.761], [8.209, 6.372, 14.553], [3.064, 6.611, 15.343], [10.183, 5.078, 14.359], [2.188, 2.536, 17.037]]}, "structure_after_r2SCAN": {"cell_angstrom": [10.5, 10.5, 28.0], "elements": "O Si O Si O O Si Si O Si O Si O O O O Si O O O O Si Si O O O Si O O O O O Si O O O O Si O O O O Si O O Si Si Si O O O Si O O Si O O O O O O Si Si O O O O O Si Si Si Si O Hf O O Hf O O O Hf Hf O O O Hf O Hf O Hf O O Hf O O O O Hf O O O O O Hf Hf O O Hf Hf O O Hf Hf O Hf O O Hf O O O O O O O O Hf O Hf O Hf O O O O O O Hf O O O Hf Hf Hf Ce O O O Yb O O O Yb Ce O", "tags": "00111000011111000101011110011001010101110110101111110011011000000000001111222222211212111121222212111111212122222222212111122221112212121111211111111111111", "positions_angstrom": [[10.264, 2.8, 5.45], [2.263, 7.018, 6.994], [5.779, 3.251, 13.471], [9.942, 1.546, 15.089], [4.342, 9.042, 9.922], [3.798, 2.827, 8.239], [10.419, 5.594, 7.49], [8.931, 3.667, 5.959], [3.517, 6.931, 5.991], [4.826, 7.4, 12.238], [6.729, 0.198, 10.461], [3.856, 2.677, 9.89], [6.974, 4.95, 12.155], [4.276, 1.116, 10.11], [2.628, 7.058, 8.575], [5.298, 7.05, 7.815], [6.586, 6.3, 8.408], [8.84, 0.582, 11.818], [7.691, 7.498, 8.472], [8.716, 6.558, 10.665], [1.378, 5.684, 6.811], [10.36, 0.985, 12.158], [5.395, 9.402, 14.182], [8.925, 2.034, 9.628], [0.77, 0.1, 11.159], [4.754, 1.205, 6.298], [3.985, 2.627, 6.635], [6.891, 8.88, 14.475], [5.249, 0.512, 14.2], [5.816, 10.239, 8.269], [1.142, 0.468, 6.08], [4.66, 8.921, 12.793], [9.658, 3.0, 8.52], [4.488, 8.68, 15.387], [2.437, 2.69, 6.087], [1.338, 4.652, 12.581], [10.167, 6.987, 8.266], [7.204, 6.186, 11.129], [4.934, 3.545, 10.798], [8.348, 1.343, 15.072], [7.506, 3.908, 5.173], [1.78, 8.416, 10.497], [5.272, 10.384, 9.781], [3.308, 9.922, 7.39], [0.192, 2.524, 11.804], [5.055, 7.336, 6.228], [0.685, 9.49, 10.001], [9.075, 7.505, 9.35], [6.393, 5.657, 9.841], [7.24, 2.556, 11.4], [9.664, 8.883, 9.928], [6.1, 3.507, 11.931], [1.452, 8.335, 6.486], [1.031, 9.946, 8.487], [3.18, 7.865, 9.917], [2.421, 3.093, 10.51], [5.306, 8.948, 6.004], [3.83, 6.901, 11.051], [6.398, 7.42, 11.752], [5.923, 6.235, 5.362], [10.247, 4.506, 8.672], [1.723, 9.815, 7.065], [6.281, 4.722, 5.934], [6.855, 5.044, 7.423], [4.933, 3.802, 6.006], [8.547, 2.899, 7.342], [9.44, 5.187, 6.269], [0.447, 2.175, 7.935], [0.943, 2.064, 6.366], [4.836, 10.209, 6.963], [1.681, 3.208, 11.983], [7.918, 1.297, 10.716], [1.168, 5.212, 18.883], [1.102, 9.392, 16.599], [1.01, 6.425, 22.477], [1.005, 8.867, 22.538], [9.76, 2.479, 22.116], [2.756, 6.474, 20.518], [4.506, 6.424, 22.475], [2.757, 1.227, 20.534], [2.756, 7.72, 22.107], [4.204, 3.858, 17.002], [2.565, 5.16, 16.796], [9.756, 9.199, 20.725], [1.9, 9.814, 14.854], [6.259, 2.479, 22.116], [4.634, 10.546, 18.947], [6.189, 1.476, 18.462], [2.548, 2.281, 13.015], [2.752, 6.43, 18.425], [6.254, 6.478, 20.518], [9.991, 5.186, 16.478], [1.009, 5.062, 21.0], [2.757, 3.945, 20.719], [8.008, 8.867, 22.54], [1.008, 3.624, 22.535], [8.01, 0.518, 18.83], [9.757, 7.723, 22.109], [4.526, 2.594, 15.533], [6.709, 8.376, 17.444], [9.806, 8.593, 16.309], [6.002, 0.505, 16.739], [4.37, 2.531, 18.567], [8.195, 4.407, 17.036], [4.507, 10.314, 21.016], [0.99, 10.334, 18.712], [9.76, 6.475, 20.521], [0.832, 3.894, 17.363], [8.008, 10.315, 21.019], [6.259, 3.95, 20.721], [8.008, 1.182, 22.493], [2.758, 2.477, 22.116], [1.007, 10.314, 21.017], [9.761, 3.945, 20.717], [8.011, 5.061, 20.998], [1.011, 1.18, 22.493], [4.505, 8.865, 22.537], [9.889, 1.182, 18.452], [4.508, 1.179, 22.492], [10.568, 0.799, 13.756], [4.52, 5.254, 18.734], [9.393, 2.964, 17.727], [1.022, 2.426, 18.815], [6.258, 9.203, 20.729], [8.011, 3.624, 22.531], [6.258, 1.231, 20.534], [6.256, 7.721, 22.107], [4.438, 7.725, 18.397], [8.064, 7.932, 15.773], [4.925, 5.455, 15.962], [4.507, 5.061, 21.0], [2.756, 9.2, 20.726], [7.674, 5.226, 18.84], [9.758, 1.226, 20.535], [2.202, 7.775, 17.054], [8.006, 6.427, 22.471], [3.046, 10.516, 16.961], [2.721, 1.352, 18.449], [6.522, 3.049, 17.217], [7.647, 3.859, 15.148], [4.507, 3.622, 22.532], [6.464, 2.066, 15.156], [4.862, 9.365, 17.29], [6.191, 6.579, 18.337], [2.914, 1.188, 14.786], [10.53, 0.77, 16.445], [10.66, 3.016, 15.172], [7.252, 6.187, 16.528], [6.469, 5.424, 14.415], [4.651, 6.412, 13.498], [1.301, 6.554, 14.525], [8.449, 6.557, 14.305], [3.271, 6.735, 15.219], [10.37, 5.263, 14.163], [2.433, 2.658, 16.816]]}, "run_times": ["melt and quench of 2 cells with the learned potential PET-MAD, 64 runs (155 atoms): 1,972 to 4,486 s each on 4 vCPUs (AMD EPYC, Intel Xeon).", "r²SCAN relaxation in VASP, 128 runs (155 atoms): 1,279 to 12,850 s each on 16 vCPUs (AMD EPYC, Intel Xeon).", "HSE06 single point in VASP, 4 runs (155 atoms): 1,274 to 2,523 s each on 16 vCPUs (AMD EPYC, Intel Xeon)."]}